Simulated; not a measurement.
{"formula": "Na2CoF4", "space_group": "Pbam", "property": "orbital make-up of the electronic states", "method": {"name": "r²SCAN+U (U = 2.3 eV on Co), with Löwdin's projections of the states", "program": "our DFT code", "known_error": "In our tests on eleven compounds of Cr to Ni, VASP's U, which acts on other orbitals than our DFT code's, gave the d states 1 to 9 points more of the valence edge, in one made the lowest empty state another band's, and moved the d states' centre up by up to 0.4 eV and the anion's p down by up to 0.6 in the five where those were compared, while another choice of orbitals often changes a share by 10 to 60% of itself."}, "notes": ["Our DFT code projects the states on free atoms' orbitals, made orthogonal by Löwdin's method, and our own script averages over energy, so counts and shares are approximate.", "A shell's centre is the mean energy of the middle 80% of its filled states, over all its element's atoms, and its marks are the means around their 10% and 90% points. Its count includes its share of the bonds, so a formally empty shell has one too.", "What a shell has below the lowest energy that is counted, as in the 2s bands of N, O and F, is left out, so its count can be short.", "Energies are from the valence-band top, and states are counted down to −12 eV. A shell may have gaps between its marks, so its centre is a mean and needn't be a level. Weight in a distant band can pull a mark far out, and the centre too.", "The U lowers the filled states of the shell that it acts on and raises the empty ones, so these figures depend on its size.", "The shares of the highest filled and the lowest empty state are means over any states that are degenerate with them. Those within 0.3 eV can differ, since a flatter band nearby can outweigh that state.", "The rest of the states lies in shells that aren't named, such as most elements' outer s, or in no orbital, as between the atoms. Most metals' empty p shells aren't projected on, so their neighbours' counts and shares take in part of that weight.", "The remaining notes are on the crystal's structure and ground state.", "In our tests on five chlorides and bromides, the gap in r²SCAN with a U was up to 1.5 eV too narrow. We have tested no fluoride, whose gap may be several eV too narrow.", "r²SCAN+U can choose the wrong magnetic order, or give one to a crystal that really has none."], "caution": "The crystal's structure or ground state is in some doubt; see the notes after the results.", "values": {"filled_shells": {"Co 3d": {"electrons_per_atom": 7.1, "centre_eV": -2.17, "lower_mark_eV": -5.2, "upper_mark_eV": -0.1}, "F 2p": {"electrons_per_atom": 5.8, "centre_eV": -3.66, "lower_mark_eV": -5.1, "upper_mark_eV": -2.3}}, "shares_within_0.3_eV_of_the_valence_band_top_percent": {"Co 3d": 88, "F 2p": 12}, "shares_within_0.3_eV_of_the_conduction_band_bottom_percent": {"Co 3d": 96, "F 2p": 3, "the rest": 1}, "shares_of_the_highest_filled_state_percent": {"Co 3d": 84, "F 2p": 16}, "shares_of_the_lowest_empty_state_percent": {"Co 3d": 97, "F 2p": 2, "the rest": 1}}, "structure": {"cell": {"a": 5.561, "b": 9.491, "c": 3.185}, "sites": [["Na", "4g", 0.0696, 0.319, 0], ["Co", "2b", 0, 0, 0.5], ["F", "4g", 0.2304, 0.0436, 0], ["F", "4h", 0.1369, 0.8051, 0.5]], "relaxed_in": "r²SCAN+U (U = 2.3 eV on Co)", "starting_structure": "a guess, made by putting other elements into another crystal's structure, and relaxing or resizing it with learned potentials"}, "ground_state": {"method": "r²SCAN+U", "program": "our DFT code", "energy_above_hull_meV_per_atom": 0, "magnetic_order": "antiferromagnetic", "kind_of_order_is_decided_in_this_method": false}, "notes_on_the_results": {"notes": ["The remaining notes are on the crystal's structure and ground state.", "The magnetic order is undecided, since the lowest states are too close to rank with confidence.", "The electrons with a U may settle in several states, and this is the lowest that a search found in this cell."]}, "run_times": {"this_property": ["Our DFT code, r²SCAN+U single point with density of states (14 atoms, 120 k-points, 1,020-point k-mesh for the density of states, spin-polarised): 58 s on 16 vCPUs (Intel Xeon)."]}}